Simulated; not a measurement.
{"material": "amorphous SiO₂/largely crystalline HfO₂ with an oxide layer of 75% La and 25% Ba", "family": "dipole layers between amorphous silica and largely crystalline hafnia", "design": {"dopant": "La", "codopant": "Ba", "share": 25}, "added_cations_1e14_per_cm2": {"Ba": 1.81, "La": 5.44}, "method": "Learned potentials made this structure. NEP89 quenched the two films, and PET-MAD relaxed them, and then, with every mass set to 25 u, melted the middle of the stack at 5000 K, held it at 3200 K for 4.5 ps, cooled it to 1400 K in 9 ps and then to 100 K, and relaxed it. r²SCAN at 500 eV (PAW, Γ point, dipole correction) then relaxed it for up to 12 steps, towards 0.12 eV/Å. Atoms tagged 0 stayed where the potentials put them, and those tagged 2 moved as one body. The undoped stacks' and crystalline oxides' values were calculated beforehand in the DFT code, with the same PAW files. A threshold shift is the vacuum step of a blank, which is the same stack with a layer of HfO₂, less this stack's.", "check_against_measurements": "This method missed its check: for six elements, differences between mean shifts were 0.32 V off, where 0.25 was allowed and predicting no change gives 0.44. That supports a large change's direction, and not its size. The other quantities are unchecked. No measured shift was compared for Ba.", "limits": "There is no silicon channel, gate metal or fixed charge, and the layer was put at the interface by hand. The potentials have no explicit long-range electrostatics. PET-MAD's energies favour large dipoles more than r²SCAN's do, so it probably exaggerates differences between layers. The slab's free faces can set its gap. The melt's height is fixed by an assumed volume for each oxide, which the added thickness mostly repeats.", "note": "This is one small glass. Its step scatters from glass to glass by 0.6 to 1.2 V, depending on the layer, so only the mean of many is a prediction. A state's shares are as the DFT code divides it among the atoms, and another division would give other shares.", "zero_of_the_shifts": "The blank only adds HfO₂ to HfO₂, which should shift nothing, yet its vacuum step lies 0.26 ± 0.05 V from that of the stack with no layer, for an unknown cause. So the zero of these shifts is unsure by about that much, and those from the blank were mostly more negative than the measured ones.", "threshold_shift_of_all_cells_V": {"mean": -0.888, "standard_error": 0.074, "cells": 128, "mean_from_the_stack_with_no_layer": -0.624}, "r2SCAN": {"vacuum_step_hafnia_less_silica_eV": 0.093, "slab_gap_eV": 4.093, "highest_filled_state_shares": {"O": 0.95, "Si": 0.0, "Hf": 0.05, "La": 0.0, "Ba": 0.0}, "lowest_empty_state_shares": {"O": 0.67, "Si": 0.2, "Hf": 0.01, "La": 0.1, "Ba": 0.03}, "threshold_shift_V": -1.947, "largest_force_left_eV_per_angstrom": 0.064, "dopants": {"Ba": {"effective_coordination_number": 5.35, "oxygen_bond_angstrom": 2.721, "share_of_its_oxygens_on_Si": 1.0, "share_of_its_oxygens_on_Hf": 0.08}, "La": {"effective_coordination_number": 5.47, "oxygen_bond_angstrom": 2.431, "share_of_its_oxygens_on_Si": 0.52, "share_of_its_oxygens_on_Hf": 0.52}}, "Si_O_Si_bridges": 41, "oxygens_on_one_Si": 14, "O_O_bonds": 0}, "structure_from_the_learned_potentials": {"cell_angstrom": [10.5, 10.5, 30.0], "elements": "O O O O O O O O O O Si O O Si O Si O Si Si Si O O Si O Si Si O O O O O O O O O Si Si Si Si O O O O Si Si Si Si O O O O O O Si O Si Si Si O Si Si O O O Si O O O O O O O Hf O O Hf O O O Hf Hf O Hf O Hf Hf Hf Hf O Hf O O Hf O O O Hf Hf Hf O O O O O O O O O O O O Hf Hf O Hf Hf O O O Hf O O Hf O O O O O Hf O O O O O O Hf O O Hf O O O O Hf O La O La La Ba O La O O O La O La O Ba O O O", "tags": "0000001010011001100101110011100000010111111100110101001010111010101111111112112222111122112121221122222111122212112212111111212121221221221122221111111111111111111", "positions_angstrom": [[5.554, 1.892, 6.418], [6.562, 4.452, 5.91], [10.26, 9.547, 7.856], [0.335, 1.472, 8.974], [4.855, 10.169, 7.783], [3.696, 0.195, 5.442], [6.182, 3.386, 11.829], [0.95, 10.071, 5.529], [0.833, 4.432, 15.439], [6.982, 8.707, 7.884], [5.445, 3.518, 6.712], [1.578, 9.008, 14.199], [5.433, 2.204, 14.323], [2.313, 3.588, 6.346], [0.058, 5.784, 8.121], [3.338, 7.803, 9.649], [1.705, 5.88, 12.631], [0.138, 5.9, 6.507], [1.889, 1.726, 8.578], [2.262, 0.012, 13.963], [4.656, 7.613, 8.688], [1.959, 7.43, 8.924], [1.554, 7.875, 15.451], [7.932, 3.713, 9.892], [2.177, 0.62, 5.902], [10.296, 10.442, 9.184], [7.108, 1.315, 10.75], [9.572, 5.369, 13.586], [8.637, 2.821, 12.417], [8.821, 9.131, 5.825], [3.919, 3.954, 6.254], [5.776, 3.847, 8.302], [0.394, 7.495, 6.157], [2.238, 0.575, 7.51], [6.264, 9.827, 5.642], [5.179, 0.787, 14.955], [7.304, 8.705, 6.27], [2.333, 10.464, 10.727], [0.786, 6.354, 9.428], [7.569, 9.619, 12.243], [9.216, 9.663, 14.298], [6.067, 5.499, 10.28], [3.855, 10.445, 14.404], [2.621, 5.558, 11.382], [7.601, 5.665, 6.352], [6.919, 4.729, 9.106], [7.703, 9.372, 13.894], [6.499, 10.247, 14.71], [7.612, 5.646, 7.975], [3.392, 9.333, 10.238], [9.173, 5.46, 5.906], [0.168, 7.018, 15.178], [2.057, 3.175, 7.894], [10.387, 9.056, 6.313], [0.869, 9.901, 10.314], [5.102, 0.3, 6.298], [5.414, 4.8, 11.62], [5.566, 8.991, 8.648], [1.686, 5.15, 10.111], [10.102, 5.398, 15.168], [7.594, 2.787, 11.221], [7.103, 7.134, 5.815], [3.498, 6.928, 11.011], [1.957, 2.213, 5.48], [7.451, 10.254, 10.74], [1.336, 4.87, 5.996], [6.16, 9.46, 10.103], [5.719, 5.589, 12.975], [3.809, 4.457, 11.514], [10.308, 6.99, 10.511], [2.67, 1.379, 9.974], [8.858, 10.19, 9.912], [6.986, 0.087, 17.173], [8.414, 4.416, 20.734], [8.432, 6.965, 20.894], [1.373, 7.216, 23.026], [6.876, 6.875, 18.896], [6.944, 1.403, 18.783], [8.372, 5.851, 24.501], [10.123, 4.552, 24.13], [4.875, 1.967, 23.029], [4.875, 5.848, 24.498], [10.143, 5.601, 20.419], [8.38, 9.694, 20.612], [1.339, 2.953, 19.295], [8.47, 8.253, 19.201], [6.621, 9.8, 24.128], [6.625, 4.555, 24.128], [10.149, 4.15, 18.898], [6.549, 0.255, 20.497], [6.621, 8.328, 22.736], [8.39, 1.233, 16.496], [1.372, 1.966, 23.03], [1.367, 6.969, 20.833], [1.371, 8.656, 24.551], [8.37, 0.598, 24.505], [4.793, 8.142, 19.1], [10.146, 0.332, 20.417], [10.12, 9.802, 24.129], [3.124, 3.077, 22.744], [10.123, 3.078, 22.742], [8.37, 8.657, 24.548], [4.876, 3.408, 24.555], [3.149, 9.322, 18.899], [1.304, 1.711, 20.93], [4.868, 6.929, 20.783], [4.865, 4.455, 20.372], [4.869, 0.598, 24.5], [10.123, 8.327, 22.738], [3.122, 8.329, 22.738], [8.414, 1.731, 20.884], [8.372, 7.216, 23.023], [3.123, 5.504, 20.402], [3.018, 6.797, 18.833], [4.872, 7.216, 23.024], [3.124, 4.552, 24.131], [1.357, 9.667, 20.634], [1.373, 5.847, 24.499], [6.486, 9.417, 18.853], [6.666, 5.486, 20.368], [1.375, 8.552, 16.888], [1.406, 4.406, 20.727], [1.369, 8.247, 19.119], [5.614, 4.944, 15.928], [8.373, 3.409, 24.555], [8.215, 8.916, 17.09], [10.12, 5.799, 22.543], [10.197, 1.643, 18.83], [8.373, 1.965, 23.03], [4.926, 1.645, 20.784], [1.372, 3.405, 24.558], [3.115, 0.55, 22.544], [6.895, 4.113, 18.744], [3.123, 5.801, 22.544], [10.118, 0.549, 22.545], [3.128, 0.256, 20.416], [4.872, 8.656, 24.552], [6.62, 0.55, 22.544], [8.487, 2.993, 19.264], [4.86, 9.63, 20.696], [1.37, 0.597, 24.503], [6.624, 5.8, 22.541], [6.625, 3.078, 22.741], [3.121, 9.803, 24.129], [10.103, 6.979, 18.896], [10.198, 7.366, 12.712], [10.183, 9.507, 18.788], [3.578, 5.631, 16.725], [7.076, 6.755, 16.467], [4.689, 7.855, 13.399], [2.359, 0.195, 12.324], [10.223, 10.484, 16.392], [1.355, 1.077, 14.689], [7.26, 7.844, 14.174], [2.88, 7.058, 15.137], [6.956, 3.915, 14.309], [2.851, 1.56, 18.893], [4.883, 2.798, 18.668], [4.971, 7.531, 17.144], [0.648, 3.219, 13.14], [5.179, 0.827, 16.582], [2.867, 4.181, 18.592], [8.711, 5.16, 15.963]]}, "structure_after_r2SCAN": {"cell_angstrom": [10.5, 10.5, 30.0], "elements": "O O O O O O O O O O Si O O Si O Si O Si Si Si O O Si O Si Si O O O O O O O O O Si Si Si Si O O O O Si Si Si Si O O O O O O Si O Si Si Si O Si Si O O O Si O O O O O O O Hf O O Hf O O O Hf Hf O Hf O Hf Hf Hf Hf O Hf O O Hf O O O Hf Hf Hf O O O O O O O O O O O O Hf Hf O Hf Hf O O O Hf O O Hf O O O O O Hf O O O O O O Hf O O Hf O O O O Hf O La O La La Ba O La O O O La O La O Ba O O O", "tags": "0000001010011001100101110011100000010111111100110101001010111010101111111112112222111122112121221122222111122212112212111111212121221221221122221111111111111111111", "positions_angstrom": [[5.554, 1.892, 6.418], [6.562, 4.452, 5.91], [10.26, 9.547, 7.856], [0.335, 1.472, 8.974], [4.855, 10.169, 7.783], [3.696, 0.195, 5.442], [6.276, 3.395, 11.785], [0.95, 10.071, 5.529], [1.15, 4.26, 15.248], [6.982, 8.707, 7.884], [5.445, 3.518, 6.712], [1.869, 9.041, 14.103], [5.846, 2.112, 14.152], [2.313, 3.588, 6.346], [0.058, 5.784, 8.121], [3.325, 7.809, 9.618], [1.674, 5.752, 12.568], [0.138, 5.9, 6.507], [1.889, 1.726, 8.578], [2.617, 0.002, 13.877], [4.656, 7.613, 8.688], [1.96, 7.443, 8.871], [1.96, 7.799, 15.218], [7.983, 3.739, 9.832], [2.177, 0.62, 5.902], [10.296, 10.442, 9.184], [7.096, 1.362, 10.56], [9.661, 5.222, 13.668], [8.742, 2.745, 12.272], [8.821, 9.131, 5.825], [3.919, 3.954, 6.254], [5.776, 3.847, 8.302], [0.394, 7.495, 6.157], [2.238, 0.575, 7.51], [6.264, 9.827, 5.642], [5.544, 0.746, 14.863], [7.304, 8.705, 6.27], [2.394, 10.481, 10.678], [0.828, 6.345, 9.412], [7.563, 9.772, 12.188], [9.592, 9.761, 13.973], [6.105, 5.521, 10.282], [4.22, 10.409, 14.294], [2.669, 5.563, 11.364], [7.601, 5.665, 6.352], [6.919, 4.729, 9.106], [8.061, 9.442, 13.737], [6.86, 10.157, 14.689], [7.612, 5.646, 7.975], [3.415, 9.357, 10.119], [9.173, 5.46, 5.906], [0.564, 6.905, 15.052], [2.057, 3.175, 7.894], [10.387, 9.056, 6.313], [0.902, 9.944, 10.318], [5.102, 0.3, 6.298], [5.509, 4.807, 11.65], [5.566, 8.991, 8.648], [1.794, 5.164, 10.039], [10.452, 5.284, 15.151], [7.646, 2.777, 11.129], [7.103, 7.134, 5.815], [3.47, 6.983, 11.014], [1.957, 2.213, 5.48], [7.45, 10.311, 10.667], [1.336, 4.87, 5.996], [6.166, 9.453, 10.101], [5.908, 5.604, 12.974], [3.899, 4.514, 11.548], [10.357, 6.977, 10.495], [2.699, 1.414, 9.95], [8.86, 10.19, 9.873], [7.511, 0.19, 16.921], [9.065, 4.574, 20.486], [9.06, 7.12, 20.627], [2.029, 7.381, 22.758], [7.469, 7.046, 18.656], [7.586, 1.559, 18.486], [9.028, 6.016, 24.234], [10.779, 4.716, 23.862], [5.531, 2.132, 22.761], [5.531, 6.013, 24.23], [10.787, 5.744, 20.168], [9.021, 9.862, 20.347], [1.976, 3.109, 19.021], [9.104, 8.406, 18.969], [7.277, 9.965, 23.86], [7.281, 4.72, 23.861], [10.796, 4.31, 18.652], [7.182, 0.439, 20.23], [7.277, 8.492, 22.468], [8.872, 1.311, 16.114], [2.028, 2.13, 22.762], [2.018, 7.117, 20.575], [2.027, 8.821, 24.283], [9.026, 0.763, 24.237], [5.419, 8.306, 18.878], [10.785, 0.497, 20.15], [10.776, 9.967, 23.861], [3.78, 3.242, 22.476], [10.779, 3.242, 22.474], [9.026, 8.822, 24.28], [5.532, 3.572, 24.287], [3.774, 9.486, 18.632], [1.935, 1.871, 20.651], [5.521, 7.091, 20.545], [5.494, 4.618, 20.115], [5.525, 0.763, 24.232], [10.779, 8.492, 22.471], [3.778, 8.494, 22.47], [9.065, 1.897, 20.605], [9.028, 7.38, 22.755], [3.762, 5.646, 20.169], [3.685, 6.965, 18.623], [5.528, 7.381, 22.756], [3.78, 4.716, 23.863], [1.99, 9.83, 20.368], [2.029, 6.012, 24.231], [7.114, 9.569, 18.621], [7.302, 5.637, 20.128], [1.944, 8.435, 16.683], [2.054, 4.547, 20.472], [2.01, 8.381, 18.886], [6.11, 4.895, 15.933], [9.029, 3.573, 24.287], [8.794, 9.035, 16.836], [10.776, 5.964, 22.275], [10.823, 1.785, 18.524], [9.029, 2.13, 22.762], [5.579, 1.807, 20.507], [2.028, 3.57, 24.29], [3.771, 0.714, 22.276], [7.528, 4.279, 18.534], [3.779, 5.965, 22.276], [10.774, 0.714, 22.277], [3.764, 0.426, 20.143], [5.528, 8.821, 24.284], [7.276, 0.715, 22.276], [9.126, 3.17, 18.997], [5.49, 9.79, 20.432], [2.026, 0.762, 24.235], [7.28, 5.965, 22.273], [7.281, 3.243, 22.473], [3.777, 9.968, 23.861], [10.734, 7.126, 18.666], [10.193, 7.268, 12.72], [10.812, 9.647, 18.525], [4.107, 5.838, 16.521], [7.627, 6.836, 16.295], [5.146, 7.992, 13.114], [2.609, 0.203, 12.25], [10.724, 10.552, 16.22], [1.792, 1.119, 14.621], [7.802, 7.845, 13.902], [3.276, 7.024, 14.752], [7.327, 3.876, 14.255], [3.493, 1.735, 18.632], [5.525, 2.992, 18.367], [5.56, 7.7, 16.863], [0.819, 3.116, 13.02], [5.624, 0.884, 16.475], [3.48, 4.361, 18.314], [9.179, 5.118, 16.123]]}, "run_times": ["melt and quench of 2 cells with the learned potential PET-MAD, 64 runs (163 atoms): 2,052 to 6,384 s each on 4 vCPUs (AMD EPYC, Intel Xeon).", "r²SCAN relaxation, 128 runs (163 atoms): 150 to 1,364 s each on 16 vCPUs (AMD EPYC, Intel Xeon).", "HSE06 single point, 4 runs (163 atoms): 572 to 714 s each on 16 vCPUs (AMD EPYC)."]}